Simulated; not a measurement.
{"formula": "Rb2AgVS4", "space_group": "Fddd", "property": "the gap, split-off energies, and Rashba and valley splittings of an insulator", "method": {"name": "a study of the band edges with spin–orbit coupling, starting from the crystal as relaxed in r²SCAN+rVV10", "program": "dft", "settings": {"functional": "r2SCAN"}, "run_in": "r²SCAN with spin–orbit coupling", "as_run": ["The DFT code calculated the crystal again in r²SCAN with spin–orbit coupling, self-consistently and with no atom moved."], "in_general": "The DFT code finds the band edges self-consistently with spin–orbit coupling, on the ground state's structure. A Rashba or other linear coefficient is half the slope at which the spins' branches part, from where time reversal joins them. In r²SCAN, split-off energies lie typically 5% under the measurements in Carrier and Wei (arXiv:cond-mat/0403409). One giant Rashba splitting matches Sakano's photoemission (arXiv:1205.3005). The gaps are too narrow. The DFT code gives the levels and spins. Our own scripts take their differences and slopes, and take the crystal field out of a split-off energy by Hopfield's model."}, "notes": ["The DFT code calculated the crystal again in r²SCAN with spin–orbit coupling, self-consistently and with no atom moved.", "The crystal has an inversion, which with time reversal keeps every level twofold, so no band's spins are split."], "values": {"band_gap_with_spin–orbit_coupling_in_r²SCAN_in_eV": 1.57, "split-off_energy_of_the_valence_edge_in_r²SCAN_in_eV": null, "spin_splitting_at_the_valence_edge_in_r²SCAN_in_meV": 0, "linear_coefficient_of_the_valence_edge's_spin_splitting_in_r²SCAN_in_eV_Å": 0, "share_of_Rashba's_pattern_in_the_valence_edge's_spins_in_r²SCAN_in_%": 0, "share_of_the_valence_edge's_spins_on_one_axis_in_r²SCAN_in_%": null, "overall_share_of_the_valence_edge's_spins_on_one_axis_in_r²SCAN_in_%": null, "split-off_energy_of_the_conduction_edge_in_r²SCAN_in_eV": null, "spin_splitting_at_the_conduction_edge_in_r²SCAN_in_meV": 0, "linear_coefficient_of_the_conduction_edge's_spin_splitting_in_r²SCAN_in_eV_Å": 0, "share_of_Rashba's_pattern_in_the_conduction_edge's_spins_in_r²SCAN_in_%": 0, "share_of_the_conduction_edge's_spins_on_one_axis_in_r²SCAN_in_%": null, "overall_share_of_the_conduction_edge's_spins_on_one_axis_in_r²SCAN_in_%": null, "valley_splitting_of_the_valence_edge_in_r²SCAN_in_meV": 0}, "structure": {"origin_choice": 2, "cell": {"a": 5.784, "b": 13.261, "c": 22.892}, "sites": [["Rb", "16g", 0.125, 0.125, 0.4439], ["Ag", "8a", 0.125, 0.125, 0.125], ["V", "8b", 0.125, 0.125, 0.625], ["S", "32h", 0.0796, 0.2773, 0.9309]], "relaxed_in": "r²SCAN+rVV10", "starting_structure": "a measured one from the Crystallography Open Database"}, "notes_on_the_results": {"notes": ["Band gap with the coupling: 1.57 eV, indirect, from a point near k = (0.5, 0, 0) to Γ, against 1.58 eV without it. Here k is in the reciprocal axes of the conventional cell.", "Without the coupling, neither edge is a threefold level that lies clear of the other bands, so no split-off energy is given."]}, "run_times": {"this_calculation": ["r²SCAN single point, 2 runs (16 atoms): 10 s (20 k-points) and 21 s (120 k-points) on 4 vCPUs (AMD EPYC).", "r²SCAN single point with band energies, 2 runs (16 atoms, 20 k-points): 20 s (bands at 30 k-points) and 21 s (bands at 43 k-points) on 16 vCPUs (Intel Xeon).", "r²SCAN single point with band energies (16 atoms, 20 k-points, bands at 16 k-points): 16 s on 4 vCPUs (AMD EPYC).", "r²SCAN+SOC single point with band energies (16 atoms, 20 k-points, with a search for the band edges over many further k-points): 16 s on 16 vCPUs (AMD EPYC).", "Together these used 18 vCPU-minutes."]}}